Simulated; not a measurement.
{"formula": "K3BAs2", "space_group": "C2/c", "property": "point defect", "of": {"defect": "interstitial H"}, "method": {"name": "r²SCAN+rVV10 supercell at one k-point, searched from several starting structures in PBEsol, corrected for its size, and set against HSE06's band edges", "program": "VASP 6.6.1, with our DFT code for the band edges and the permittivity, and pydefect 0.10.1 for the correction", "known_error": "Hydrogen's levels were 0.07 eV from measured ones on average in eight semiconductors; formation energies were 0.5 eV off for Schottky and Frenkel pairs, nearly all in halides, and a like calculation of neutral oxygen vacancies was 0.8 eV off."}, "notes": ["Charges from +1 to −1 were calculated, in a supercell of 48 atoms whose images lie 10.5 Å apart. There, at one mean-value k-point, away from Γ, VASP relaxed ten defect structures with PBEsol, and then, with r²SCAN+rVV10, the best at each charge that the defect held. A relaxation stops, often at its first step in the second functional, once it is predicted to gain under 4 meV more in the first or 8 meV in the second, and that gain is counted. One that runs out of steps may have up to 50 meV left. The size correction (after Kumagai and Oba) uses a static permittivity of 6.6 to 11.4 by axis.", "H₂ is taken as no richer than at 1000 K and 1 bar, and all else is at 0 K.", "Only its likeliest places were calculated, so a lower one may have been missed. Only the nearest neighbours are listed, so longer bonds may be left out.", "The remaining notes are on the crystal's structure and ground state.", "The gap in r²SCAN+rVV10 is typically 20 to 30% too narrow, by our tests."], "values": {"host_band_gap_eV": 2.1, "stable_charges": [1, 0, -1], "transition_levels": [{"charges": "+1/0", "above_valence_band_eV": 0.54, "below_conduction_band_eV": 1.56}, {"charges": "0/-1", "above_valence_band_eV": 0.88, "below_conduction_band_eV": 1.23}], "formation_energy_with_fermi_level_at_valence_band_top_eV": {"+1": 0.87, "0": 1.41, "-1": 2.29}, "formation_energy_with_fermi_level_in_mid_gap_eV": 1.24, "growth_for_these_energies": {"favours_the_defect": "most", "chemical_potentials_from_elements_at_0_K_eV": {"H": -0.71}, "in_equilibrium_with": ["H₂ gas at 1000 K and 1 bar"]}, "unpaired_electrons": {"+1": 0, "0": 1, "-1": 0}, "capture_of_a_carrier": {"charge_before": 0, "captures": "electron", "zero_phonon_line_eV": 1.23, "relaxation_energy_eV": 0.57, "mean_phonon_energy_meV": 29, "huang_rhys_factor": 19.8, "classical_barrier_to_nonradiative_capture_eV": 0.19, "emission_peak_if_radiative_eV": 0.66, "emission_width_at_300_K_eV": 0.42}}, "structure": {"cell": {"a": 9.483, "b": 8.987, "c": 9.194, "beta": 111.88}, "sites": [["K", "4e", 0, 0.1475, 0.25], ["K", "8f", 0.2025, 0.4467, 0.982], ["B", "4e", 0, 0.7838, 0.25], ["As", "8f", 0.1324, 0.2214, 0.6424]], "relaxed_in": "r²SCAN+rVV10", "starting_structure": "a calculated one from the Materials Project"}, "ground_state": {"method": "r²SCAN+rVV10", "program": "our DFT code", "energy_above_hull_meV_per_atom": 0, "magnetic_order": "none"}, "notes_on_the_results": {"notes": ["Aligned by the mean electrostatic potential, HSE06's valence-band top lies 0.16 eV below r²SCAN+rVV10's, and its conduction-band bottom 0.14 eV above r²SCAN+rVV10's, whose gap is 1.81 eV with the supercell's settings. Unless it is said below, a deep level stays put while those edges move, so its depth changes by that edge's shift.", "At a charge of +1, it has 1 As at 1.52 Å. At a charge of 0, with one unpaired electron and 78% of the atoms' spin on two As, it has 1 B at 1.21 Å, and one B atom has moved 0.9 Å towards it. At a charge of −1, it has 1 B at 1.23 Å.", "At a charge of 0 the defect can capture an electron from the conduction-band bottom, which frees 1.23 eV. The atoms then move, by 3.6 amu^½ Å in mass-weighted distance, and give 0.57 eV to phonons, so the emission peaks at 0.66 eV. Of that relaxation, 0.19 eV is the correction for the cell's size, mostly for the ions' polarisation beyond it. The motion and its forces are only those within the cell. By the forces that set off that motion, the phonons' mean energy is 29 meV, and so the Huang–Rhys factor is 20. That makes the band 0.30 eV wide at half its height in the cold, and 0.42 eV at 300 K. The two states' parabolas cross 0.19 eV up, which is the classical barrier to capture without light. Any error in HSE06's gap passes into these energies. Stiff modes rule the phonons' mean energy, so the Huang–Rhys factor is a lower bound. In our tests in GaN, this method's emission peaks were 0.15 to 0.9 eV too low."]}, "run_times": {"this_property": ["Our DFT code, r²SCAN single point, 2 runs (12 atoms): 8 s (32 k-points) and 21 s (128 k-points) on 4 vCPUs (AMD EPYC).", "Our DFT code, r²SCAN single point with band energies (12 atoms, 32 k-points, bands at 72 k-points): 10 s on 16 vCPUs (AMD EPYC).", "Our DFT code, r²SCAN single point with band energies, 2 runs (12 atoms, 32 k-points): 11 s (bands at 15 k-points) and 15 s (bands at 21 k-points) on 4 vCPUs (AMD EPYC).", "Our DFT code, HSE06 single point with band energies (12 atoms, 45 k-points, bands at 4 k-points): 2.8 min on 16 vCPUs (AMD EPYC).", "Our DFT code, r²SCAN single point with band energies (12 atoms, 75 k-points, bands at 4 k-points): 11 s on 4 vCPUs (AMD EPYC).", "Our DFT code, r²SCAN DFPT Γ-point phonons, permittivity and Born charges with their ground state (12 atoms, 45 k-points, further k-points of its own for the field's response): 36 s on 16 vCPUs (AMD EPYC).", "pydefect, finite-size charge corrections, 12 runs: 2 to 3 s each on 4 vCPUs, summing to 25 s.", "Its runs, timed or not, include those on the perfect crystal, and any on an element, but not those behind its hull of competing phases."]}}